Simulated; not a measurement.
{"formula": "BiIn4SnSe8", "space_group": "R3m", "property": "electric field gradients and quadrupole couplings", "method": {"name": "r²SCAN+rVV10", "program": "dft", "known_error": "In our tests on 74 crystals, 83 quadrupole couplings of various elements lay typically 10% from the measured ones, and within 25% four times in five, though small ones can be far off."}, "notes": ["The gradients are for atoms at rest. Vzz is the tensor's principal value of largest size. A coupling is the size of eQVzz/h, for the isotope's tabulated quadrupole moment Q (Stone, IAEA, INDC(NDS)-0833, 2021, and for Bi arXiv:2503.19488). A site's number counts its element's sites in the structure's order. The gradients are calculated with harder PAW data than usual, which can change the gradients at elements other than Bi by about a tenth.", "Spin–orbit coupling is left out, which can move the gradients at and beside Bi, In and Sn. In our tests it moved some heavy elements' by next to nothing, and Bi's in Bi₂Se₃ by over half."], "structure": {"cell": {"a": 8.133, "c": 21.181}, "sites": [["Bi", "3a", 0, 0, 0], ["In", "3a", 0, 0, 0.3739], ["In", "9b", 0.1663, 0.8337, 0.8367], ["Sn", "3a", 0, 0, 0.6357], ["Se", "3a", 0, 0, 0.2418], ["Se", "3a", 0, 0, 0.772], ["Se", "9b", 0.1588, 0.8412, 0.0931], ["Se", "9b", 0.1751, 0.8249, 0.5774]], "relaxed_in": "r²SCAN+rVV10", "starting_structure": "a calculated one from the Alexandria database"}, "values": {"sites": {"Bi": {"Vzz_1e21_V_per_m2": -6.88, "asymmetry": 0.0, "Vzz_axis": "along c", "isotope": "209Bi", "quadrupole_coupling_size_MHz": 70.2, "highest_NQR_line_MHz": 11.7}, "In1": {"Vzz_1e21_V_per_m2": 0.41, "asymmetry": 0.0, "isotope": "115In", "quadrupole_coupling_size_MHz": 7.58, "highest_NQR_line_MHz": 1.26}, "In2": {"Vzz_1e21_V_per_m2": -4.28, "asymmetry": 0.3, "isotope": "115In", "quadrupole_coupling_size_MHz": 79.9, "highest_NQR_line_MHz": 13.2}, "Sn": {"Vzz_1e21_V_per_m2": -1.38, "asymmetry": 0.0}, "Se1": {"Vzz_1e21_V_per_m2": 15.7, "asymmetry": 0.0}, "Se2": {"Vzz_1e21_V_per_m2": -0.87, "asymmetry": 0.0}, "Se3": {"Vzz_1e21_V_per_m2": 13.6, "asymmetry": 0.0}, "Se4": {"Vzz_1e21_V_per_m2": 5.25, "asymmetry": 0.3}}}, "ground_state": {"method": "r²SCAN+rVV10", "program": "dft", "energy_above_hull_meV_per_atom": 93, "magnetic_order": "none"}, "notes_on_the_results": {"notes": ["By Löwdin's projections, Bi's p orbital along the axis of Vzz holds 0.76 electrons, and the two across it 0.75 each on average. These counts move charge from anions to cations, so they compare only between sites with like neighbours, and to about 0.03 electron. In our tests an imbalance of under 0.2 electron followed the gradient poorly.", "At In1, In2, Sn, Se1, Se2, Se3 and Se4, a coarser mesh of k-points may change the gradient by up to a quarter, or by 0.04 × 10²¹ V/m² where it is small."]}, "run_times": {"this_property": ["r²SCAN+rVV10 single point with electric field gradients, 2 runs (14 atoms, 800 eV cutoff): 83 s (6×6×6 k-mesh) and 89 s (448 k-points) on 16 vCPUs (Intel Xeon).", "r²SCAN+rVV10 single point (14 atoms, 6×6×6 k-mesh): 44 s on 16 vCPUs (Intel Xeon).", "Together these used 58 vCPU-minutes."]}}